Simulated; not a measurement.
{"formula": "Pr2Co12P7", "space_group": "P-6", "property": "Bader charges", "method": {"name": "r²SCAN, with Bader's analysis of the density", "program": "our DFT code", "known_error": "In our tests on ten compounds of lanthanides with 4f in the core, our DFT code's charge on the lanthanide was 0.03 to 0.08 e higher than VASP's, and no other element's differed by more."}, "notes": ["Sites are numbered by element in the order of the structure's list, and are given only where an element's atoms differ by 0.05 e or more.", "A Bader charge is not an oxidation state: in a salt it's usually smaller, and in an alloy it also counts how the atoms share the space.", "Our own script averages the atoms' charges, and gives any maximum of the density on a bond between two like atoms of a non-metal or metalloid to those atoms.", "Electrons between the atoms, as in an electride, count as an atom's unless the density has a maximum there.", "The remaining notes are on the crystal's structure and ground state.", "Pr is calculated as trivalent, with its 4f electrons held in the core, so their moment and levels are left out. Its PAW file is pslibrary's, regenerated with an added f projector that was set by agreement with VASP.", "r²SCAN puts the magnetic metals Cr, Fe and Co too low in energy beside many of their compounds, so one that has been made can seem unstable, most of all where that element is among its competing phases.", "r²SCAN can give a metal moments that are too large, or that the real one lacks, and can choose the wrong order."], "structure": {"cell": {"a": 9, "c": 3.699}, "sites": [["Pr", "1a", 0, 0, 0], ["Pr", "1d", "1/3", "2/3", 0.5], ["Co", "3j", 0.0908, 0.3916, 0], ["Co", "3j", 0.3961, 0.2137, 0], ["Co", "3k", 0.0476, 0.7611, 0.5], ["Co", "3k", 0.5519, 0.1266, 0.5], ["P", "1e", "2/3", "1/3", 0], ["P", "3j", 0.0733, 0.6372, 0], ["P", "3k", 0.2697, 0.0417, 0.5]], "relaxed_in": "r²SCAN", "starting_structure": "a calculated one from the Materials Project"}, "values": {"mean_charges_e": {"Pr": 1.53, "Co": 0.15, "P": -0.7}, "charges_of_unlike_sites_e": {"Co1": 0.11, "Co2": 0.06, "Co3": 0.04, "Co4": 0.41, "P1": -0.46, "P2": -0.71, "P3": -0.76}, "mean_basin_volumes_Å3": {"Pr": 16.7, "Co": 10.5, "P": 14.2}}, "ground_state": {"method": "r²SCAN", "program": "our DFT code", "energy_above_hull_meV_per_atom": 12, "magnetic_order_without_4f_moments": "ferromagnetic"}, "run_times": {"this_property": ["Our DFT code, r²SCAN single point with Bader charges (21 atoms, 468 k-points, spin-polarised): 2.3 min on 16 vCPUs (AMD EPYC)."]}}